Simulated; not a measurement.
{"formula": "Cs2LiSbCl6", "space_group": "Fm-3m", "property": "relaxed structure and formation energy", "method": {"name": "r²SCAN+rVV10", "program": "dft", "known_error": "On compounds with a large volume per atom in our tests, it missed measured formation enthalpies by 0.06 eV per atom and volumes by 1.7% on average. Its competing phases and elements may have used any of our builds. Put on one zero, their energies agreed within 0.13 meV per atom in nine of ten, but about one magnetic run in fifty ended in another state."}, "notes": ["A learned potential took the relaxation's first steps, and DFT finished it. No distortion of lower symmetry was looked for, except any that an order of spins or orbitals brings, so the crystal may be unstable against one.", "The values with spin–orbit coupling rest on a further run, with no atom moved. All the others leave it out.", "The hull is built from a list of measured and predicted phases of these elements, in the same method. Most of those were relaxed by a learned potential and then loosely by DFT, which in a few left the potential's cell as it was.", "The formation energy is relative to bcc Cs, bcc Li, rhombohedral Sb and Cl₂ molecules.", "Our list of phases has no other structure of this formula, so none was compared.", "The relaxed crystal is itself among the listed phases, one from the Materials Project.", "The gap of a halide in r²SCAN+rVV10 is typically 25 to 35% too narrow, by our tests.", "With spin–orbit coupling a gap in r²SCAN+rVV10 is usually too narrow, so it needn't be nearer the real one than the gap without."], "values": {"formation_energy_eV_per_atom": -1.864, "energy_above_hull_meV_per_atom": 0, "cohesive_energy_eV_per_atom": 3.25, "band_gap_eV": 3.23, "gap_is_direct": false, "least_direct_gap_eV": 3.62, "density_g_per_cm3": 3.57, "volume_Å3_per_atom": 28.23, "magnetic_order": "none", "formation_energy_with_spin_orbit_eV_per_atom": -1.86, "band_gap_with_spin_orbit_eV": 3.01, "least_direct_gap_with_spin_orbit_eV": 3.53, "dimensions_of_bonding": 3, "is_polar": false, "nearest_neighbours_Å": {"Li–Cl": 2.56, "Sb–Cl": 2.64, "Cs–Cl": 3.68}, "neighbours": {"Cs": "12 Cl at 3.68 Å [CsCl₁₂ cuboctahedron]", "Li": "6 Cl at 2.56 Å [LiCl₆ octahedron]", "Sb": "6 Cl at 2.64 Å [SbCl₆ octahedron]", "Cl": "1 Li at 2.56 Å, 1 Sb at 2.64 Å and 4 Cs at 3.68 Å"}, "lowest_mixture_of_other_formulas": [{"formula": "Cs3Sb2Cl9", "space_group": "P-3m1", "share_of_atoms": 0.7, "formation_energy_eV_per_atom": -1.716, "structure_is_from": "the Materials Project"}, {"formula": "Cs3Li2Cl5", "space_group": "Imm2", "share_of_atoms": 0.167, "formation_energy_eV_per_atom": -2.257, "structure_is_from": "the Materials Project"}, {"formula": "LiCl", "space_group": "Fm-3m", "share_of_atoms": 0.133, "formation_energy_eV_per_atom": -2.126, "structure_is_from": "the Materials Project"}], "energy_above_that_mixture_meV_per_atom": -3}, "structure": {"cell": {"a": 10.413}, "sites": [["Cs", "8c", 0.25, 0.25, 0.25], ["Li", "4a", 0, 0, 0], ["Sb", "4b", 0.5, 0.5, 0.5], ["Cl", "24e", 0.246, 0, 0]], "relaxed_in": "r²SCAN+rVV10", "before_relaxation": {"source": "a calculated one from the Materials Project", "space_group": "Fm-3m", "cell": {"a": 10.664}, "sites": [["Cs", "8c", 0.25, 0.25, 0.25], ["Li", "4a", 0, 0, 0], ["Sb", "4b", 0.5, 0.5, 0.5], ["Cl", "24e", 0.2492, 0, 0]]}}, "notes_on_the_results": {"notes": ["Through its 6 Cl, Li shares corners with 6 Sb. Through its 6 Cl, Sb shares corners with 6 Li. That count leaves out Cs.", "No moments survive from a start with parallel spins.", "The band gap is indirect, from X to L. The least direct gap lies at L."]}, "run_times": {"relaxation_and_ground_state": ["The learned potential PET-MAD, first guess at the structure, which DFT may not use (10 atoms): 9 s on 4 vCPUs (Intel Xeon).", "r²SCAN+rVV10 single point, 3 runs (10 atoms): from 9 s (3×3×3 k-mesh) to 11 s (5×5×5 k-mesh) on 4 vCPUs (Intel Xeon), summing to 30 s.", "r²SCAN+rVV10 relaxation (10 atoms, 3×3×3 k-mesh, 5 steps): 18 s on 4 vCPUs (Intel Xeon).", "r²SCAN+rVV10 single point with band energies, 2 runs (10 atoms, 3×3×3 k-mesh): 6 s (bands at 6 k-points) and 10 s (bands at 22 k-points) on 4 vCPUs (Intel Xeon).", "r²SCAN+rVV10+SOC single point with band energies, 2 runs (10 atoms, 3×3×3 k-mesh): 5 s (bands at 9 k-points) and 5 s (with a search for the band edges over many further k-points) on 16 vCPUs (Intel Xeon).", "Together these used 7.5 vCPU-minutes."]}}